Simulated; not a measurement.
{"formula": "Hg2OCl", "space_group": "C2/c", "property": "one free layer's structure and bands, and the energy to peel it off the crystal", "method": {"name": "r²SCAN+rVV10, with HSE06 for the gap that is marked so", "program": "dft", "known_error": "In our tests its exfoliation energies lay within the wide scatter of measurements for three crystals and 35% under the one measurement for a fourth, the gaps of 11 monolayers were on average a fifth narrower than tunnelling spectra give on a substrate (which itself narrows them), and the ionisation energies of three dichalcogenides were within 0.15 eV of the usual values on a substrate, so that with the narrow gaps their affinities came out 0.4 to 0.6 eV too large, while wide-gap BN's ionisation energy was 1.5 eV too small. Those tests were all without HSE06."}, "notes": ["Energies are for each Å² that the layer has in the crystal.", "Here k is in the reciprocal vectors of the layer's cell.", "The layer's other figures leave out spin–orbit coupling.", "The layer was relaxed with about 14 Å of vacuum between its images, keeping its symmetry, and wasn't tested for distortions or unstable vibrations.", "The space group and the ground state are the bulk crystal's, as are the sizes of the errors in the later notes, though their warnings about the method hold for the layer too.", "The remaining notes are on the crystal's structure and ground state.", "The gap in r²SCAN+rVV10 is typically 20 to 30% too narrow, by our tests."], "caution": "Some of these results are doubtful; see the notes after them.", "values": {"exfoliation_energy_meV_per_Å2": null, "layer_band_gap_eV": null, "layer_spacing_in_the_crystal_Å": 3.29, "shortest_contact_between_layers_Å": 2.94}, "structure": {"free_layer": {"layer_group_in_its_standard_setting": "p112/a", "cell": {"a": 8.948, "b": 10.368, "gamma": 99.12}, "columns": ["element", "x", "y", "height_Å"], "atoms": [["Hg", 0.75, 0.25, -0.798], ["Hg", 0.6157, 0.6826, -0.541], ["Hg", 0.8843, 0.8174, -0.541], ["Hg", 0.0, 0.5, 0.0], ["Hg", 0.5, 0.0, 0.0], ["Hg", 0.1157, 0.1826, 0.541], ["Hg", 0.3843, 0.3174, 0.541], ["Hg", 0.25, 0.75, 0.798], ["O", 0.5297, 0.1767, -0.822], ["O", 0.9703, 0.3233, -0.822], ["O", 0.0297, 0.6767, 0.822], ["O", 0.4703, 0.8233, 0.822], ["Cl", 0.1303, 0.9481, -1.164], ["Cl", 0.3697, 0.5519, -1.164], ["Cl", 0.6303, 0.4481, 1.164], ["Cl", 0.8697, 0.0519, 1.164]], "relaxed_in": "r²SCAN+rVV10"}, "bulk_crystal": {"cell": {"a": 11.902, "b": 6.576, "c": 9.459, "beta": 106.7}, "sites": [["Hg", "4c", 0.25, 0.25, 0], ["Hg", "4e", 0, 0.6641, 0.25], ["Hg", "8f", 0.0448, 0.22, 0.3921], ["O", "8f", 0.0844, 0.3473, 0.9685], ["Cl", "8f", 0.1867, 0.1458, 0.6381]], "relaxed_in": "r²SCAN+rVV10", "starting_structure": "a calculated one from the Materials Project"}}, "ground_state": {"method": "r²SCAN+rVV10", "program": "dft", "energy_above_hull_meV_per_atom": 52, "magnetic_order": "none"}, "notes_on_the_results": {"notes": ["The state of the free layer is in doubt, since its cell was still changing at our limit on its steps. So the relaxed layer's figures are unreliable, and none is given as a value. Its structure is given as its runs left it.", "The layer changes its shape when it's freed, with atoms moving by up to 0.5 Å.", "Where the edges lie is less sure than the gap, since other valleys may come close.", "In HSE06, by the DFT code, at the same positions and without spin–orbit coupling, the layer's gap is 3.48 eV, direct or nearly so. The crystal's gap in HSE06 is 2.88 eV.", "In the DFT code's r²SCAN+rVV10, the layer's gap is 2.67 eV with spin–orbit coupling and 2.67 eV without.", "The shortest contact between the crystal's layers is Hg–O, which may be partly a chemical bond, unlike those in the van der Waals crystals of our tests.", "The remaining notes are on the crystal's structure and ground state.", "The crystal lies 52 meV per atom above another structure of this formula, a measured one (COD 9012342) in space group C2/c too but with its atoms arranged differently."]}, "run_times": {"this_property": ["r²SCAN+rVV10 single point, 11 runs (16 atoms, 54 k-points): 9 to 15 s each on 16 vCPUs (AMD EPYC), summing to 2.1 min.", "r²SCAN+rVV10 single point, 4 runs (16 atoms): from 23 s to 30 s (both of those: 6 k-points, cell with vacuum) on 4 vCPUs (AMD EPYC), summing to 1.7 min.", "r²SCAN+rVV10 relaxation in a fixed cell, 12 runs (16 atoms, 6 k-points, cell with vacuum): from 16 s (7 steps) to 27 s (9 steps) on 16 vCPUs (AMD EPYC), summing to 4.1 min.", "r²SCAN+rVV10 single point with band energies, 6 runs (16 atoms, cell with vacuum): from 21 s (9 k-points, bands at 29 k-points) to 38 s (9 k-points, bands at 45 k-points) on 16 vCPUs (AMD EPYC), summing to 2.9 min.", "HSE06 single point with band energies (16 atoms, 4 k-points, bands at 2 k-points, cell with vacuum): 34 s on 32 vCPUs (AMD EPYC).", "HSE06 single point with band energies (16 atoms, 30 k-points, bands at 3 k-points): 29 s on 16 vCPUs (AMD EPYC).", "r²SCAN+rVV10+SOC single point with band energies (16 atoms, 6 k-points, bands at 10 k-points, cell with vacuum): 40 s on 16 vCPUs (AMD EPYC).", "Together these used 3.2 vCPU-hours."]}}